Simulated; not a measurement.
{"formula": "LiSn2F5", "space_group": "Cc", "property": "orbital make-up of the electronic states", "method": {"name": "r²SCAN, with Löwdin's projections of the states", "program": "our DFT code", "known_error": "In our tests on 61 crystals, our DFT code and VASP agreed within 0.05 eV on a centre and 1 point on a share nine times in ten, but another choice of orbitals often changes a share by 10 to 60% of itself, and typically moves a centre by 0.1 eV, or by 0.3 for an early metal's d and 0.7 for a metal's p."}, "notes": ["Our DFT code projects the states on free atoms' orbitals, made orthogonal by Löwdin's method, and our own script averages over energy, so counts and shares are approximate.", "A shell's centre is the mean energy of the middle 80% of its filled states, over all its element's atoms, and its marks are the means around their 10% and 90% points. Its count includes its share of the bonds, so a formally empty shell has one too.", "What a shell has below the lowest energy that is counted, as in the 2s bands of N, O and F, is left out, so its count can be short.", "Energies are from the valence-band top, and states are counted down to −12 eV, or −17 for Sn 5s. A shell may have gaps between its marks, so its centre is a mean and needn't be a level. Weight in a distant band can pull a mark far out, and the centre too.", "The shares of the highest filled and the lowest empty state are means over any states that are degenerate with them. Those within 0.3 eV can differ, since a flatter band nearby can outweigh that state.", "The rest of the states lies in shells that aren't named, such as most elements' outer s, or in no orbital, as between the atoms. Most metals' empty p shells aren't projected on, so their neighbours' counts and shares take in part of that weight.", "These states are calculated without spin–orbit coupling, which would split Sn 5p.", "The remaining notes are on the crystal's structure and ground state.", "The gap of a halide in r²SCAN is typically 25 to 35% too narrow, by our tests."], "structure": {"cell": {"a": 13.153, "b": 5.299, "c": 8.333, "beta": 124.84}, "sites": [["Li", "4a", 0, 0.0082, 0], ["Sn", "4a", 0.1216, 0.4632, 0.4224], ["Sn", "4a", 0.3196, 0.0052, 0.3904], ["F", "4a", 0.0121, 0.1856, 0.2167], ["F", "4a", 0.0507, 0.34, 0.5946], ["F", "4a", 0.1752, 0.0508, 0.0885], ["F", "4a", 0.3338, 0.3638, 0.8275], ["F", "4a", 0.4447, 0.1614, 0.318]], "relaxed_in": "r²SCAN", "starting_structure": "a calculated one from the Alexandria database"}, "values": {"filled_shells": {"Sn 5s": {"electrons_per_atom": 1.7, "centre_eV": -3.41, "lower_mark_eV": -7.3, "upper_mark_eV": -0.3}, "Sn 5p": {"electrons_per_atom": 0.9, "centre_eV": -3.69, "lower_mark_eV": -5.5, "upper_mark_eV": -0.5}, "F 2p": {"electrons_per_atom": 5.6, "centre_eV": -4.04, "lower_mark_eV": -5.9, "upper_mark_eV": -2.7}}, "shares_within_0.3_eV_of_the_valence_band_top_percent": {"Sn 5s": 53, "F 2p": 33, "Sn 5p": 12, "the rest": 1}, "shares_within_0.3_eV_of_the_conduction_band_bottom_percent": {"Sn 5p": 76, "F 2p": 9, "Sn 5s": 3, "the rest": 13}, "shares_of_the_highest_filled_state_percent": {"Sn 5s": 56, "F 2p": 32, "Sn 5p": 11, "the rest": 1}, "shares_of_the_lowest_empty_state_percent": {"Sn 5p": 76, "F 2p": 8, "Sn 5s": 2, "the rest": 14}}, "ground_state": {"method": "r²SCAN", "program": "our DFT code", "energy_above_hull_meV_per_atom": 59, "magnetic_order": "none"}, "notes_on_the_results": {"notes": ["The remaining notes are on the crystal's structure and ground state.", "Another structure of this formula, one built by analogy with a form of NaSn₂F₅, in space group P4_2bc, lies 53 meV per atom below the crystal."]}, "run_times": {"this_property": ["Our DFT code, r²SCAN single point with density of states (16 atoms, 6×6×6 k-mesh, 13×13×13 k-mesh for the density of states): 3.1 min on 16 vCPUs (Intel Xeon)."]}}